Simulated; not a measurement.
{"formula": "Cu3VSe4", "space_group": "P-43m", "property": "doping limits", "method": {"name": "r²SCAN supercells of the charged native defects, at one k-point, corrected for their size, and set against HSE06's band edges", "program": "VASP 6.6.1, with our DFT code for the band edges and the permittivity, and pydefect 0.10.1 for the correction", "known_error": "Where two crystals' limits differed by 0.75 eV or more, the one with the lower value had reached the higher measured carrier density in 26 of 26 p-type pairs, mostly against three oxides, and 36 of 47 n-type ones, and in wide gaps the limits can be too hopeful by 0.7 eV or more."}, "notes": ["The limits are from vacancies of Cu, V and Se; interstitial Cu, V and Se; the antisites Se on Cu, Se on V, Cu on Se, V on Se, V on Cu and Cu on V. Net charges are in brackets, with any spin. With its electrons paired, each is taken at its usual charges, or, if it has none, at growing charges of both signs, up to one that is too great for it, and beyond 4 only as far as its ions' full charges lead. Unpaired electrons are tried where one of those states has a level for them. A listed state needn't be the defect's stable one anywhere in the gap, and at a high charge may include carriers that the host traps beside it. The supercell has 48 atoms, and its images lie 9.7 Å apart. There, at one mean-value k-point, away from Γ, VASP relaxed 90 defect structures with PBEsol, and then, with r²SCAN, each defect's best at each charge that it held. A relaxation stops, often at its first step in the second functional, once it is predicted to gain under 4 meV more in the first or 8 meV in the second, and that gain is counted. One that runs out of steps may have up to 50 meV left. The size correction (after Kumagai and Oba) uses a static permittivity of 8.1.", "A limit is the Fermi level at which the first of these native defects costs nothing, and says nothing of whether a dopant dissolves or is shallow.", "The remaining notes are on the crystal's structure and ground state.", "r²SCAN puts Cu's and Ag's filled d levels too high, so such a compound's gap is typically 0.6 to 1.1 eV too narrow, and can close."], "values": {"host_band_gap_eV": 1.73, "p_type_limit_above_valence_band_eV": -0.66, "n_type_limit_below_conduction_band_eV": 0.08, "growth_for_these_limits": "the best for each doping"}, "structure": {"cell": {"a": 5.582}, "sites": [["Cu", "3c", 0, 0.5, 0.5], ["V", "1b", 0.5, 0.5, 0.5], ["Se", "4e", 0.2573, 0.2573, 0.2573]], "relaxed_in": "r²SCAN", "starting_structure": "a calculated one from the Materials Project"}, "ground_state": {"method": "r²SCAN", "program": "our DFT code", "energy_above_hull_meV_per_atom": 0, "magnetic_order": "none"}, "notes_on_the_results": {"notes": ["Aligned by the mean electrostatic potential, HSE06's valence-band top lies 0.46 eV below r²SCAN's, and its conduction-band bottom 0.27 eV above r²SCAN's, whose gap is 0.99 eV with the supercell's settings. The chemical potentials are bounded by the crystal's competing phases, calculated in our DFT code with r²SCAN at 0 K. Any lower form of its own formula is ignored.", "p-type limit: −0.66 eV, counted from the valence-band top into the gap, and so inside the band. Only with the Fermi level there would interstitial Cu (+) cost nothing. This is in the growth that favours p-type doping most, with chemical potentials, counted from the elements at 0 K, of −0.66 eV for Cu, −2.50 eV for V and −0.03 eV for Se, in equilibrium with solid V₅Se₈ from the Materials Project and solid V₂Se₉ from the Materials Project.", "In that growth, with the Fermi level at the valence-band top, the formation energies, in the order in which the donors would pin it, are 0.66 eV for interstitial Cu (+), 2.20 eV for Se on Cu (3+), 1.51 eV for V on Cu (2+), 1.00 eV for V on Cu (+, spin 3/2), 2.00 eV for interstitial V (2+, spin 3/2), 3.09 eV for interstitial V (3+), 7.51 eV for interstitial V (5+), 2.02 eV for Se on Cu (+), 6.28 eV for V on Se (3+, spin 1), 2.62 eV for the Se vacancy (+, spin 1/2), 5.58 eV for V on Se (2+, spin 3/2), 2.97 eV for Se on V (+), 3.69 eV for Cu on Se (+) and 6.21 eV for V on Se (+, spin 1). Where a defect costs more at a greater charge, by these energies it never takes that charge with the Fermi level in the gap. Interstitial Cu (+) has 3 Se at 2.54 Å, 3 Cu at 2.60 Å and 1 V at 2.98 Å.", "n-type limit: 0.08 eV, counted from the conduction-band bottom into the gap. With the Fermi level there, the Cu vacancy (−) costs nothing. By HSE06's edges that is too near the edge to tell whether n-type doping is hindered. This is in the growth that favours n-type doping most, with chemical potentials, counted from the elements at 0 K, of 0.00 eV for Cu, −1.36 eV for V and −0.81 eV for Se, in equilibrium with elemental Cu and solid V₃Se₄ from the Materials Project.", "In that growth, with the Fermi level at the conduction-band bottom, the formation energies, in the order in which the acceptors would pin it, are −0.08 eV for the Cu vacancy (−), 1.95 eV for Cu on V (4−), 1.51 eV for Cu on V (3−, spin 1/2), 3.24 eV for the V vacancy (5−), 2.87 eV for the V vacancy (4−, spin 1/2), 5.00 eV for Se on V (4−, spin 1/2), 6.36 eV for Se on V (5−), 4.08 eV for Se on V (3−), 3.32 eV for interstitial Se (2−), 3.99 eV for Se on V (2−, spin 1/2), 4.97 eV for V on Se (2−, spin 3/2), 2.58 eV for Cu on Se (−, spin 1), 2.90 eV for interstitial Se (−, spin 1/2), 3.64 eV for Se on V (−) and 4.95 eV for V on Se (−, spin 1). Where a defect costs more at a greater charge, by these energies it never takes that charge with the Fermi level in the gap. Around the Cu vacancy (−), its 4 nearest Se (at first 2.39 Å away) move about 0.05 Å inwards, and its 2 nearest V (at first 2.79 Å away) move about 0.05 Å outwards.", "The Se vacancy (2+), interstitial V (4+), Se on Cu (2+), Se on V (3+), Se on V (2+), Cu on Se (3+), Cu on Se (2+), V on Se (5+), V on Se (7+), V on Se (4+), V on Se (6+), V on Cu (4+) and V on Cu (3+) are left out, since each doesn't hold that charge here, and takes electrons from the valence band or from distant atoms. The Se vacancy (2−), the Se vacancy (−), Se on V (7−), Se on V (6−), Cu on Se (3−), Cu on Se (2−) and V on Se (3−) are left out, since each doesn't hold that charge here, and gives electrons to the conduction band or to distant atoms. Whether a defect holds a charge was tested only in PBEsol or r²SCAN, so a state that is left out might be held with the Fermi level between r²SCAN's band edge and HSE06's. Both limits lie beyond r²SCAN's own band edges, so such a state could pin the Fermi level sooner. A hole or an electron in a wide orbital that is made of a band's own states is taken to move with that band's edge from r²SCAN to HSE06. The formation energies above include that change, which is 2.79 eV for interstitial V (5+), 0.93 eV for Se on Cu (+), 0.46 eV for V on Se (3+, spin 1), 1.10 eV for Se on V (5−) and 0.55 eV for Se on V (4−, spin 1/2)."]}, "run_times": {"this_property": ["Our DFT code, r²SCAN single point (8 atoms, 54 k-points): 7 s on 4 vCPUs (AMD EPYC).", "Our DFT code, HSE06 single point with band energies (8 atoms, 5×5×5 k-mesh, bands at 4 k-points): 63 s on 16 vCPUs (AMD EPYC).", "Our DFT code, r²SCAN single point with band energies (8 atoms, 108 k-points, bands at 4 k-points): 13 s on 4 vCPUs (Intel Xeon).", "Our DFT code, r²SCAN DFPT Γ-point phonons, permittivity and Born charges with their ground state (8 atoms, 128 k-points, further k-points of its own for the field's response): 59 s on 4 vCPUs (AMD EPYC 9R45).", "pydefect, finite-size charge corrections, 134 runs: 1 to 4 s each on 4 vCPUs, summing to 6.1 min.", "Its runs, timed or not, include those on the perfect crystal, and any on an element, but not those behind its hull of competing phases."]}}